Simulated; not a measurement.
{"formula": "Ba4La2RuSbO12", "space_group": "C2/m", "property": "lattice thermal conductivity", "of": {"temperature_K": 600}, "method": {"name": "the phonons' Boltzmann equation with three-phonon, four-phonon and isotope scattering but none by spins, and wave-like tunnelling between branches, on forces from r²SCAN", "program": "The DFT code, phono3py 4.13 and FourPhonon 1.3, with our own scripts for the force constants", "known_error": "In our tests near 300 K, some in PBEsol, crystals that were too anharmonic for this method or had imaginary modes came out at 0.3 to 4 times the measured value."}, "notes": ["The crystal is taken as perfectly ordered, and any mixing of its elements on one kind of site, as in a solid solution, would usually lower the conductivity, and greatly if their masses differ widely.", "The forces are those of the antiferromagnetic state that was calculated, at 0 K. Heat that the spins carry is left out, and so is their scattering of phonons. That scattering would lower the lattice's part, above all where the spins are disordered. In our test at 300 K, MnF₂, MnO and MnTe, and NiO and Fe₂O₃ with a U, came out at 0.7 to 1.4 times their measured conductivities, but Cr₂O₃ at 3.4 times.", "An element's sites are numbered in the order in which the structure lists them.", "Wavevectors q are in the reciprocal axes of the conventional cell.", "The values leave out spin–orbit coupling.", "The remaining notes are on the crystal's structure and ground state.", "The magnetic orders were compared without spin–orbit coupling, which is strong on Ru, and can change which is lowest.", "r²SCAN can choose the wrong magnetic order, or give one to a crystal that really has none."], "caution": "Some of these results are doubtful; see the notes after them.", "structure": {"cell": {"a": 10.494, "b": 6.062, "c": 10.58, "beta": 108.97}, "sites": [["Ba", "4i", 0.1222, 0, 0.371], ["Ba", "4i", 0.3707, 0, 0.1155], ["La", "4i", 0.2511, 0, 0.7482], ["Ru", "2a", 0, 0, 0], ["Sb", "2d", 0, 0.5, 0.5], ["O", "4i", 0.0932, 0, 0.8659], ["O", "4i", 0.4212, 0, 0.6479], ["O", "8j", 0.1245, 0.2279, 0.1009], ["O", "8j", 0.131, 0.2678, 0.5952]], "relaxed_in": "r²SCAN", "starting_structure": "a calculated one from the Materials Project"}, "values": {"conductivity_W_per_m_K": null}, "ground_state": {"method": "r²SCAN", "program": "dft", "energy_above_hull_meV_per_atom": 0, "magnetic_order": "antiferromagnetic"}, "notes_on_the_results": {"notes": ["The conductivity isn't settled, since at 600 K the calculated widths of its phonons are on average 10.4% of their frequencies, and we trust this perturbation theory only up to 8%. Without four-phonon scattering, whose calculated rates are unsure once they are so high, the mean width would be 6.5%. The fitted force constants give no imaginary phonon.", "The solution itself came to 0.99 W/(m K), as a mean over directions. That and the figures below may be far off, and count as no values. In our tests, crystals that were too anharmonic mostly came out at 0.4 to 0.9 times their measured conductivities, but CuI at 4 times. The force constants were fitted to the forces in 36 randomly displaced supercells, with Born charges found by perturbation theory with PBEsol+U, on the crystal as relaxed in that, with a U of 3.5 eV on Ru.", "By direction, the solution came to 0.98 W/(m K) along a, 0.96 along b and 0.99 along c, and its principal values are 0.96, 0.96 and 1.04. The lowest lies 31° from a.", "The heat capacity is 2.47 MJ/(m³ K). In displacements as large as classical thermal motion's, the cubic forces are 21% of the harmonic ones. The strongest bonds set that figure, which says little of a loosely held atom. Over all the modes, most of which carry little heat, the phonons' widths are on average 10.4% of their frequencies, and would be 6.5% without four-phonon scattering. Four-phonon collisions make 31% of the scattering of those that carry the heat.", "Half of the heat is carried by phonons below 77 cm⁻¹, and nine tenths below 357, in a spectrum that reaches 728 and whose widest gap runs from 419 to 488. Half is carried by free paths of over 0.93 nm, in modes that hold 3.6% of the heat capacity. Half is carried by phonons that are faster than 2.1 km/s, and half by those that live longer than 0.60 ps. These medians follow whichever modes still carry the heat, so more scattering can raise them.", "By frequency, in steps of 50 cm⁻¹ from zero, the shares of the heat are 37, 18, 19, 9, 4, 1, 2, 4 and 1%, with 5% above 450. By branch, counted from the lowest at each wavevector, the first 6 carry 12, 18, 14, 3, 1 and 2%, and the other 54 together 51%.", "These are the 8 modes with the largest shares of the heat on this mesh of 350 wavevectors, each with its number of equivalent wavevectors, its frequency, speed and lifetime, and their joint share: branch 3 at q = (1/5, 0, 0), ×2, 36 cm⁻¹, 5.2 km/s, 4.5 ps, 3.5%; branch 2 at q = (0, 0, 1/5), ×2, 21 cm⁻¹, 3.2 km/s, 12 ps, 3.4%; branch 3 at q = (0, 0, 1/5), ×2, 36 cm⁻¹, 5.2 km/s, 4.1 ps, 3.2%; branch 3 at q = (1/5, 0, −1/5), ×2, 44 cm⁻¹, 5.2 km/s, 3.5 ps, 2.8%; branch 3 at q = (0, 1/7, 0), ×2, 43 cm⁻¹, 5.1 km/s, 1.8 ps, 1.8%; branch 2 at q = (1/5, 0, −1/5), ×2, 19 cm⁻¹, 2.4 km/s, 8.9 ps, 1.6%; branch 2 at q = (1/5, 0, 0), ×2, 22 cm⁻¹, 3.2 km/s, 3.5 ps, 1.1%; branch 1 at q = (0, 1/7, 1/5), ×4, 26 cm⁻¹, 2.4 km/s, 2.9 ps, 1.0%. The modes nearest Γ also stand for the longer waves that the mesh misses, so their shares, and those of the lowest frequencies, depend on the mesh. The four-phonon rates are sampled at random, so the lifetime and share of a mode that is scattered mostly that way can be far off.", "It would be 25% higher without four-phonon scattering, the same with one isotope of each element, and 1% lower by relaxation times, which treat every collision as resisting the flow. Tunnelling between modes gives 56% of it, or 0.55 W/(m K), which is left out of the shares of the heat above. Our own correction for the longest sound waves, which phono3py's mesh samples poorly, gives 4% of the conductivity. In grains of 100 nm, whose walls scatter every phonon, it is 0.96 W/(m K), or 97% as much. That includes 0.55 W/(m K) of tunnelling, which was calculated again with the walls' scattering added to the modes' widths. Of the heat in those grains, tunnelling aside, half is carried below 86 cm⁻¹ and nine tenths below 371, and the lowest three branches carry 41%. Tunnelling isn't calculated again for the mean values without four-phonon scattering and with one isotope of each element, but is held at 0.55 W/(m K).", "By the fitted force constants, the lowest optical mode at Γ is 49 cm⁻¹, with 100% of its kinetic energy on O (46% on O4 and 44% on O3); and the lowest mode of the waves that double the cell, at the zone-boundary point q = (1, 0, 0), is 29 cm⁻¹, with 55% of its kinetic energy on Ba (38% on Ba2 and 17% on Ba1) and 45% on O (21% on O3 and 21% on O4). Under 40 cm⁻¹ the fit can be off by tens of cm⁻¹, and can hide a weak instability. A mode can be low because its atoms are heavy, so these shares needn't show which atom is held most loosely.", "At 600 K its phonons are strongly damped. Heat then also shifts their frequencies, which is left out, and can change the value by a third or more.", "A separate calculation of its harmonic spectrum, by frozen waves, found no imaginary mode at its own wavevectors.", "The remaining notes are on the crystal's structure and ground state.", "The crystal's relaxation began in space group P-1 with 20 atoms in the primitive cell, and ended within 0.03 Å of the higher symmetry of space group C2/m.", "A non-collinear magnetic order, of which none was calculated, is likely to be lower.", "Without a U, the gap in r²SCAN of a compound with moments on an open d shell can be several times too narrow."]}, "run_times": {"this_property": ["Drawing of randomly displaced supercells: 2 s on 4 vCPUs (AMD EPYC).", "r²SCAN single point, 40 runs (spin-polarised): from 46 s (120 atoms, 4 k-points) to 5.5 min (200 atoms, 9 k-points) on 16 vCPUs (AMD EPYC), summing to 68 min.", "PBEsol+U single point (40 atoms, 16 k-points, spin-polarised): 14 s on 16 vCPUs (AMD EPYC).", "PBEsol+U relaxation, 2 runs (40 atoms, spin-polarised): 31 s (16 k-points, 7 steps) and 68 s (72 k-points, 2 steps) on 16 vCPUs (AMD EPYC).", "PBEsol+U single point with band energies, 2 runs (40 atoms, 72 k-points, spin-polarised): 81 s (bands at 61 k-points) and 1.8 min (bands at 76 k-points) on 16 vCPUs (AMD EPYC).", "PBEsol+U DFPT permittivity and Born charges with their ground state (40 atoms, 32 k-points, further k-points of its own for the field's response, spin-polarised): 2.8 min on 16 vCPUs (AMD EPYC).", "phono3py and FourPhonon, phonon Boltzmann transport with three-phonon scattering and randomly sampled four-phonon processes, after a fit of force constants to given forces (20 atoms, 350 three-phonon q-points): 5.5 min on 16 vCPUs (AMD EPYC).", "Together these used 22 vCPU-hours."]}}